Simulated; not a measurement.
{"title": "Next cycle's ligand exchange, on β-Si₃N₄(0001) with 6.0 NH₂ and 6.0 NH per nm²: first SiCl₄ binds at N–H and loses Cl as HCl; then NH₃ replaces the grafted group's Cl with NH₂, releasing HCl (three times); and in this step AlMe₃ monomer binds at the grafted group's N–H and loses Me as CH₄", "sort": "next cycle's ligand exchange", "process": "Steps of this sort occur in a precursor's half-cycle of atomic layer deposition. These molecules and this surface are one of many combinations that were calculated for comparison, and need not be a working process.", "equation": "Si–N–H* + AlMe₃ → Si–N–AlMe₂* + CH₄", "notation": "A star marks what is bound to the surface. The atoms before a grafted atom count the surface's hydrogens that its ligands have taken, and it may be bonded to more. Me is methyl. AlMe₃ arrives as a monomer. Such compounds can form dimers or chains, and the energies leave out what it takes to part those.", "surface": "β-Si₃N₄(0001) with 6.0 NH₂ and 6.0 NH per nm², carrying the product of N–H* + SiCl₄ → N–SiCl₃* + HCl, and then of N–SiCl₃* + NH₃ → N–SiCl₂(NH₂)* + HCl, and then of N–SiCl₂(NH₂)* + NH₃ → N–SiCl(NH₂)₂* + HCl, and then of N–SiCl(NH₂)₂* + NH₃ → N–Si(NH₂)₃* + HCl. Its Si atom is bonded to one NH of the face's own", "molecules": ["SiCl₄, silicon tetrachloride", "NH₃, ammonia", "AlMe₃, trimethylaluminium (TMA)", "CH₄, methane"], "series": [{"series": "on β-Si₃N₄(0001) with 6.0 NH₂ and 6.0 NH per nm²: first SiCl₄ binds at N–H and loses Cl as HCl; then NH₃ replaces the grafted group's Cl with NH₂, releasing HCl (three times); and in this step AlL₃ binds at the grafted group's N–H and loses L as HL", "what_changes": "the ligand L", "here": "Me (monomer)"}, {"series": "on β-Si₃N₄(0001) with 6.0 NH₂ and 6.0 NH per nm², at a grafted M–NH₂: AlMe₃ monomer binds at N–H and loses Me as CH₄", "what_changes": "the hydroxide or amide that is grafted beneath", "here": "Si(NH₂)₃"}], "method": {"slab": "The slab was cut from the bulk crystal, with five atomic planes. Its lowest layers are held at the bulk's places, and their cut bonds are capped with H. Its top was annealed with the learned potential PET-MAD-S 1.6, and r²SCAN+rVV10 then chose among several forms. The cell has r²SCAN+rVV10's own lattice constants. The crystal's own narrow channels run straight through the slab, to its held back. For this record DFT relaxed all but the 60 held atoms of the slab's 168 (Si₄₆N₇₂H₅₀), in a periodic cell of 13.16 by 13.16 Å at 120° (1.50 nm²) that is 27.5 Å high. Any DFT that went into making the slab beforehand, as for its lattice constants, was done in our DFT code, another plane-wave PAW code.", "dft": "Plane-wave PAW DFT in VASP 6.6.1, with a cutoff of 500 eV, the Γ point alone, Gaussian smearing of 0.01 eV and a dipole correction. Each gas is one molecule in a box, at the same cutoff. The PAW datasets are VASP's Al, C_GW_new, H_GW, N_GW_new and Si, whose projectors are applied in real space on slabs. Structures were converged on r²SCAN+rVV10's own forces, to 0.03 eV/Å unless a doubt says otherwise, by our optimiser, in which a learned potential only chooses the next point. Each energy is then a single point from a fresh start, with its total moment held at a whole number. Where a closed shell on a slab had orbitals that polarise easily, or a narrow gap, a start with opposed moments was tried too, and a triplet if that won, if the gap was narrow or, in r²SCAN+rVV10, if one atom had filled and empty levels close together. A molecule with a small gap was tried at other total moments. Other methods began from r²SCAN+rVV10's moments, and on a slab kept an open shell's total. The lowest state is given, and that search can miss a lower one. The values in HSE06-D3(BJ), rev-vdW-DF2 and RPBE are such single points on r²SCAN+rVV10's structures, and not those methods' own minima or saddles. RPBE has no dispersion term, so can put a state that dispersion binds, as it does a large adsorbed molecule, far too high. Short launches in RPBE start each run, seed its spins, and print the charges of r²SCAN+rVV10's orbitals, which they then hold still. Their energies and forces, of which VASP can warn, aren't used.", "search": "Paths were searched with the potential PET-MAD (PET-MAD-S 1.6, learned from r²SCAN without spin), with D3(BJ) added. From 6 choices of reacting atoms it relaxed 224 poses with the bonds half made, tried to climb from 32 of them to saddles, and drove the bonds from 20 other starts, and found 52 paths, repeats included. A second learned potential made 167 further searches for saddles and relaxed 200 poses of the adsorbed gas. 5 of the lowest paths were then tried in DFT. The record gives one that runs downhill from the gas if there is one, and otherwise the lowest, preferring those without side reactions. Each saddle has a negative curvature in DFT, and was followed down on both sides. A lower path, or another reaction altogether, may exist. Any barrier between the gas and the path's start wasn't searched for in DFT.", "clusters": "A value “on a cluster” is the slab's in HSE06-D3(BJ), plus the named method's less HSE06-D3(BJ)'s on C3H20AlN3Si2, which is cut from each structure around the reacting atoms, with H on its 5 cut bonds. A gas is its own cluster. Those runs are PySCF's, all-electron and scalar-relativistic (X2C), with density fitting and no counterpoise correction. The functionals are in x2c-TZVPPall with added diffuse functions, and the VV10 and rVV10 terms are evaluated on densities that were converged without them. CCSD(T) is on restricted Hartree–Fock orbitals in x2c-TZVPPall, with a frozen core, and without the empty natural orbitals that MP2 and HSE06 hardly fill. MP2 adds those orbitals and the step to x2c-QZVPPall with diffuse functions, without extrapolating. Whatever the cluster leaves out, such as most of a molecule's binding by dispersion, stays the hybrid's. As a test of the cut, the change from r²SCAN+rVV10 to HSE06-D3(BJ) in the barrier differs by 0.00 eV between cluster and slab, or 0% of that value. In six other cases, ωB97M-V's values on a cluster lay a mean 0.07 eV (6%) from its values on the whole slab in our DFT code, mostly binding more, and 0.19 eV (25%) for one adsorption.", "zero_point_terms": "They are harmonic, from the vibrations of 17 atoms at and around the reacting bonds, with all the others held. Each is for r²SCAN+rVV10's own states, and needn't suit a method whose value is between others. DFT's are from central differences of 0.03 Å, which soften the turning of an X–H, so that a free H₂'s or HF's reads up to about 200i cm⁻¹. "}, "known_errors": ["This sort of step missed our check against measurements. Against 4 measured apparent activation energies, of silanes with silica's OH and of water with Al–CH₃, with zero-point terms added, r²SCAN+rVV10 was off by 0.27 eV on average (31% of their mean size), and too low in 2. On the same structures the error was 0.26 eV (30%) in HSE06-D3(BJ), 0.28 eV (33%) in rev-vdW-DF2, 0.48 eV (56%) in RPBE. Of 5 differences over 0.3 eV between those cases, r²SCAN+rVV10 had the right sign in 3, and was off by 0.45 eV (55%) on average. One reference was measured in supercritical CO₂, and one is our slope through two measured rates. No barrier of a metal precursor, or on a nitride, was checked. As a rough test of energies, one molecule's ligand exchanges in r²SCAN+rVV10 released this share of a whole cycle's measured heat, which includes the film's condensation: 72% for Al₂O₃. These checks, and any counts of repeated searches, are from calculations in our DFT code, another code. On our DFT code's structures for 81 cases, VASP's barriers and energies differed from that code's by a mean 0.016 eV in r²SCAN+rVV10 (1.4% of their mean size), by 0.009 eV or less in HSE06-D3(BJ) and RPBE (under 1%), and by 0.031 eV in rev-vdW-DF2 (3%). In the 38 quickest of 64 cases that were repeated whole, r²SCAN+rVV10's values differed by a median 0.013 eV (1%). But three of those searches ended with another path or site, and had values up to fourfold, or 1.5 eV, apart.", "In 97 random steps of this kind, searched with one potential, a second search with twice the tries found a path more than 0.1 eV lower, or one with no barrier, in 16, where barriers averaged 0.9 eV. Three slower ones hadn't ended, and neither search can find a mechanism that wasn't among its routes.", "In our DFT code, a finer k-mesh moved barriers and reaction energies by under 0.01 eV on average (under 1%), and by 0.17 eV at most.", "Energies are electronic ones, extrapolated to no smearing, with no zero-point, thermal or entropy terms and no spin–orbit coupling. They hold for this slab and coverage, and the slab's size wasn't varied for this case."], "reacting_bonds": {"site_and_mechanism": "at an NH₂ bonded to one Si, with that group's own hydrogen", "bonds_to_form": ["H168–C170", "Al169–N166"], "bonds_to_break": ["N166–H168", "Al169–C170"]}, "outcome": "One saddle was found on the path.", "values": [{"quantity": "barrier", "definition": "The energy of the saddle less that of the adsorbed complex. The path itself starts 0.12 eV above the latter, and no barrier between those two was calculated.", "eV": {"r²SCAN+rVV10": 1.19, "CCSD(T) on a cluster": 1.41, "HSE06-D3(BJ)": 1.27, "rev-vdW-DF2": 1.16, "RPBE": 1.12, "ωB97M-V on a cluster": 1.4}, "agreement": "The slab's 3 methods with dispersion span 0.11 eV, or 9% of r²SCAN+rVV10's value.", "zero_point_term_to_add_eV": {"r²SCAN+rVV10": -0.06}}, {"quantity": "saddle's energy from the gas", "definition": "The energy of the saddle less that of the reactants apart. It's negative where the saddle lies below the gas's level.", "eV": {"r²SCAN+rVV10": -0.41, "CCSD(T) on a cluster": -0.2, "HSE06-D3(BJ)": -0.34, "rev-vdW-DF2": -0.28, "RPBE": 0.56, "ωB97M-V on a cluster": -0.18}, "agreement": "The slab's 3 methods with dispersion agree on the sign, and span 0.13 eV, or 32% of r²SCAN+rVV10's value. RPBE, without dispersion, has the opposite sign to r²SCAN+rVV10.", "zero_point_term_to_add_eV": {"r²SCAN+rVV10": -0.01}}, {"quantity": "reverse barrier", "definition": "The energy of the saddle less that of the path's end.", "eV": {"r²SCAN+rVV10": 1.75, "CCSD(T) on a cluster": 2.07, "HSE06-D3(BJ)": 1.85, "rev-vdW-DF2": 1.69, "RPBE": 1.55, "ωB97M-V on a cluster": 2.0}, "agreement": "The slab's 3 methods with dispersion span 0.16 eV, or 9% of r²SCAN+rVV10's value.", "zero_point_term_to_add_eV": {"r²SCAN+rVV10": -0.06}}, {"quantity": "adsorption energy", "definition": "The energy of the adsorbed complex less that of the reactants apart. It's negative where the gas binds, before it reacts. Only places near the reacting sites were searched.", "eV": {"r²SCAN+rVV10": -1.61, "CCSD(T) on a cluster": -1.61, "HSE06-D3(BJ)": -1.61, "rev-vdW-DF2": -1.44, "RPBE": -0.56, "ωB97M-V on a cluster": -1.58}, "agreement": "The slab's 3 methods with dispersion agree on the sign, and span 0.17 eV, or 11% of r²SCAN+rVV10's value. RPBE, without dispersion, has the same sign as r²SCAN+rVV10.", "zero_point_term_to_add_eV": {"r²SCAN+rVV10": 0.05}}, {"quantity": "reaction energy", "definition": "The energy of the products apart less that of the reactants apart. It's negative where the step releases energy. The surface after was relaxed from this path's end, and may not be in its lowest form.", "eV": {"r²SCAN+rVV10": -2.05, "CCSD(T) on a cluster": -2.16, "HSE06-D3(BJ)": -2.07, "rev-vdW-DF2": -1.86, "RPBE": -1.05, "ωB97M-V on a cluster": -2.07}, "agreement": "The slab's 3 methods with dispersion agree on the sign, and span 0.21 eV, or 10% of r²SCAN+rVV10's value. RPBE, without dispersion, has the same sign as r²SCAN+rVV10.", "zero_point_term_to_add_eV": {"r²SCAN+rVV10": 0.04}}, {"quantity": "reaction energy to the lowest product found", "definition": "The same equation's energy, to the lowest product of a separate search over sites and conformers, which a learned potential proposed and DFT relaxed. No path to that product was calculated. This case's series take this value. Its route or site, before it relaxed: at an NH₂ bonded to one Si, with that group's own hydrogen. In it N160 is bonded to H161, Si159 and Al169; Al169 is bonded to N160, C178, C174 and N151.", "eV": {"r²SCAN+rVV10": -2.34, "HSE06-D3(BJ)": -2.35, "rev-vdW-DF2": -2.18, "RPBE": -1.53}, "agreement": "The slab's 3 methods with dispersion agree on the sign, and span 0.17 eV, or 7% of r²SCAN+rVV10's value. RPBE, without dispersion, has the same sign as r²SCAN+rVV10."}, {"quantity": "reaction energy before anything leaves", "definition": "The energy of the path's end less that of the reactants apart.", "eV": {"r²SCAN+rVV10": -2.17, "CCSD(T) on a cluster": -2.27, "HSE06-D3(BJ)": -2.19, "rev-vdW-DF2": -1.96, "RPBE": -0.98, "ωB97M-V on a cluster": -2.19}, "agreement": "The slab's 3 methods with dispersion agree on the sign, and span 0.23 eV, or 11% of r²SCAN+rVV10's value. RPBE, without dispersion, has the same sign as r²SCAN+rVV10.", "zero_point_term_to_add_eV": {"r²SCAN+rVV10": 0.05}}, {"quantity": "desorption energy of what leaves", "definition": "The energy of the products apart less that of the path's end. It includes the surface's relaxation afterwards, and no barrier to it was searched for.", "eV": {"r²SCAN+rVV10": 0.12, "CCSD(T) on a cluster": 0.11, "HSE06-D3(BJ)": 0.12, "rev-vdW-DF2": 0.1, "RPBE": -0.07, "ωB97M-V on a cluster": 0.11}, "agreement": "The slab's 3 methods with dispersion agree on the sign, and span 0.02 eV, or 17% of r²SCAN+rVV10's value. RPBE, without dispersion, has the opposite sign to r²SCAN+rVV10.", "zero_point_term_to_add_eV": {"r²SCAN+rVV10": -0.01}}], "rate_constants": {"about": "log₁₀ of rates in s⁻¹ over one saddle at one site, by harmonic transition-state theory. Each takes its method's energies, and r²SCAN+rVV10's quantum vibrations of the atoms that the zero-point terms cover, with those under 50 cm⁻¹ raised to that. The spread is that of the methods with dispersion. It isn't the whole error, since tunnelling, other paths, anharmonic motion and the other atoms' entropy are left out. None is given where a barrier is too low for the theory, or from a molecule that the method binds by under 3kT. They haven't been checked against measurements, and aren't rates of growth or etching.", "tables": [{"of": "From the gas over the saddle. It's for a free site and an ideal gas at 1 Torr, and holds while adsorbed molecules mostly desorb again. None is given where they would mostly fill the site.", "rates": [{"celsius": 300, "log10_per_second": {"r²SCAN+rVV10": null, "CCSD(T) on a cluster": null, "HSE06-D3(BJ)": null, "rev-vdW-DF2": 1.7, "RPBE": -5.6, "ωB97M-V on a cluster": null}}, {"celsius": 400, "log10_per_second": {"r²SCAN+rVV10": 2.4, "CCSD(T) on a cluster": 0.8, "HSE06-D3(BJ)": 1.9, "rev-vdW-DF2": 1.4, "RPBE": -4.9, "ωB97M-V on a cluster": 0.7}, "spread_in_decades": 1.7}]}, {"of": "From the adsorbed complex over the saddle. The molecule can desorb instead, so this doesn't rank gases by how readily they react.", "rates": [{"celsius": 100, "log10_per_second": {"r²SCAN+rVV10": -3.2, "CCSD(T) on a cluster": -6.1, "HSE06-D3(BJ)": -4.2, "rev-vdW-DF2": -2.8, "RPBE": -2.2, "ωB97M-V on a cluster": -5.9}, "spread_in_decades": 3.3}, {"celsius": 200, "log10_per_second": {"r²SCAN+rVV10": 0.0, "CCSD(T) on a cluster": -2.3, "HSE06-D3(BJ)": -0.8, "rev-vdW-DF2": 0.3, "RPBE": 0.8, "ωB97M-V on a cluster": -2.2}, "spread_in_decades": 2.6}, {"celsius": 300, "log10_per_second": {"r²SCAN+rVV10": 2.0, "CCSD(T) on a cluster": 0.1, "HSE06-D3(BJ)": 1.4, "rev-vdW-DF2": 2.3, "RPBE": 2.7, "ωB97M-V on a cluster": 0.2}, "spread_in_decades": 2.2}, {"celsius": 400, "log10_per_second": {"r²SCAN+rVV10": 3.5, "CCSD(T) on a cluster": 1.9, "HSE06-D3(BJ)": 2.9, "rev-vdW-DF2": 3.7, "RPBE": 4.0, "ωB97M-V on a cluster": 2.0}, "spread_in_decades": 1.8}]}, {"of": "Backwards from the path's end over the saddle. The molecule can desorb instead, so this doesn't rank gases by how readily they react.", "rates": [{"celsius": 100, "log10_per_second": {"r²SCAN+rVV10": -12.1, "CCSD(T) on a cluster": -16.3, "HSE06-D3(BJ)": -13.3, "rev-vdW-DF2": null, "RPBE": null, "ωB97M-V on a cluster": -15.4}}]}]}, "notes": ["HSE06-D3(BJ)'s exact exchange is on VASP's coarser grid (PRECFOCK = Fast). "], "states": {"about": "All of these are r²SCAN+rVV10's, unless a key names another method. An atom's number is its place in the cell, and a bonded neighbour is any atom within about 1.3 times the sum of the covalent radii, which at a saddle can be a mere contact. Energies count from the surface before the step, with any arriving gas far away. An imaginary wavenumber is from DFT's curvature along a direction that the optimiser's model gave, so its size is roughly a lower limit. Stiff vibrations are the harmonic ones above 1300 cm⁻¹, of the atoms around the reacting bonds alone. A slab's gap and edges are those of the whole thin slab at its k-points, surface states and underside included, so they aren't the material's own. Where a molecule has no bound empty level, its LUMO is a state of its box. The dipole is the whole cell's, and is positive where its positive end is on top. Bader's charges are from VASP's smooth valence density, in basins that critic2 found, and in tests lay up to 0.23 e from those of our DFT code (about 6% of Si's, and 10% of H's). ", "in_order": [{"state": "the surface before the step", "is": "a minimum", "lengths_Å": {"N166–H168": 1.01}, "stiff_vibrations_per_cm": [1569, 3538, 3631], "bonded_neighbours_Å": {"N166": "H168 1.01, H167 1.01, Si159 1.72", "H168": "N166 1.01"}, "bader_charges_e": {"N166": -1.66, "H168": 0.44}, "gap_eV": {"r²SCAN+rVV10": 3.65, "HSE06-D3(BJ)": 4.11}, "band_edges_from_the_vacuum_eV": {"r²SCAN+rVV10": {"highest_filled": -4.33, "lowest_empty": -0.68}, "HSE06-D3(BJ)": {"highest_filled": -4.95, "lowest_empty": -0.84}}, "dipole_e_Å": 0.68}, {"state": "the arriving gas", "is": "a molecule of AlC₃H₉", "lengths_Å": {"Al169–C170": 1.95}, "bonded_neighbours_Å": {"Al169": "C174 1.95, C170 1.95, C178 1.95", "C170": "H173 1.09, H172 1.10, H171 1.10, Al169 1.95"}, "bader_charges_e": {"Al169": 2.25, "C170": -0.64}, "homo_lumo_gap_eV": {"r²SCAN+rVV10": 5.73, "HSE06-D3(BJ)": 6.39}}, {"state": "the adsorbed complex", "is": "a minimum off the path, the lowest that was found with the gas whole, which may lie at another site", "energy_eV": -1.61, "lengths_Å": {"Al169–C170": 1.99, "Al169–N163": 2.02, "Al169–H164": 2.46}, "bonded_neighbours_Å": {"N163": "H165 1.03, H164 1.03, Si159 1.80, Al169 2.02", "H164": "N163 1.03", "Al169": "C178 1.98, C170 1.99, C174 2.00, N163 2.02", "C170": "H171 1.10, H173 1.10, H172 1.10, Al169 1.99"}, "bader_charges_e": {"N163": -1.74, "H164": 0.46, "Al169": 2.31, "C170": -0.56, "sum over the atoms from the gas": -0.03}, "gap_eV": {"r²SCAN+rVV10": 4.09, "HSE06-D3(BJ)": 4.67}, "dipole_e_Å": -0.14, "other_bonds_since_the_reactants": "N163–Al169 formed"}, {"state": "the path's start", "is": "a minimum", "energy_eV": -1.48, "lengths_Å": {"H168–C170": 2.81, "Al169–N166": 2.05, "N166–H168": 1.02, "Al169–C170": 1.97}}, {"state": "the saddle", "is": "a saddle", "energy_eV": -0.41, "lengths_Å": {"H168–C170": 1.44, "Al169–N166": 1.91, "N166–H168": 1.34, "Al169–C170": 2.16}, "angles_deg": {"N166–H168–C170": 159, "Al169–C170–H168": 54, "H168–N166–Al169": 63, "C170–Al169–N166": 84}, "imaginary_wavenumber_per_cm": 1338, "bonded_neighbours_Å": {"N166": "H167 1.02, H168 1.34, Si159 1.75, Al169 1.91", "H168": "N166 1.34, Al169 1.77", "Al169": "H168 1.77, N166 1.91, C174 1.96, C178 1.97, C170 2.16", "C170": "H173 1.09, H172 1.09, H171 1.10, Al169 2.16"}, "bader_charges_e": {"N166": -1.83, "H168": 0.34, "Al169": 2.32, "C170": -0.54}, "gap_eV": {"r²SCAN+rVV10": 3.76, "HSE06-D3(BJ)": 4.32}, "dipole_e_Å": 0.43}, {"state": "the path's end", "is": "a minimum", "energy_eV": -2.17, "lengths_Å": {"H168–C170": 1.09, "Al169–N166": 1.84, "N166–H168": 2.77, "Al169–C170": 4.02}, "bonded_neighbours_Å": {"N166": "H167 1.02, Si159 1.71, Al169 1.84", "H168": "C170 1.09", "Al169": "N166 1.84, N141 2.03, C178 1.98, C174 1.98", "C170": "H171 1.09, H168 1.09, H172 1.09, H173 1.09"}, "bader_charges_e": {"N166": -1.97, "H168": 0.03, "Al169": 2.35, "C170": -0.01}, "gap_eV": {"r²SCAN+rVV10": 3.98, "HSE06-D3(BJ)": 4.53}, "dipole_e_Å": 0.14, "other_bonds_since_the_reactants": "N141–Al169 formed"}, {"state": "the surface after the step", "is": "a minimum", "lengths_Å": {"Al169–N166": 1.83}, "bonded_neighbours_Å": {"N166": "H167 1.02, Si159 1.71, Al169 1.83", "Al169": "N166 1.83, N141 2.03, C178 1.98, C174 1.98"}, "bader_charges_e": {"N166": -1.97, "Al169": 2.35}, "gap_eV": {"r²SCAN+rVV10": 3.98, "HSE06-D3(BJ)": 4.56}, "band_edges_from_the_vacuum_eV": {"r²SCAN+rVV10": {"highest_filled": -4.96, "lowest_empty": -0.98}, "HSE06-D3(BJ)": {"highest_filled": -5.55, "lowest_empty": -0.99}}, "dipole_e_Å": 0.16, "other_bonds_since_the_reactants": "N141–Al169 formed"}, {"state": "the leaving gas", "is": "a molecule of CH₄", "lengths_Å": {"H168–C170": 1.09}, "bonded_neighbours_Å": {"H168": "C170 1.09", "C170": "H173 1.09, H171 1.09, H168 1.09, H172 1.09"}, "bader_charges_e": {"H168": 0.01, "C170": 0.01}, "homo_lumo_gap_eV": {"r²SCAN+rVV10": 9.67, "HSE06-D3(BJ)": 10.15}}]}, "structures": {"about": "Positions in Å of the reacting groups and the atoms that hold them, with the vacuum along +z. The slab is periodic in its plane, so two bonded atoms may be printed a cell apart. The minima and saddles are r²SCAN+rVV10's.", "the path's start": "N141 4.34 4.94 14.39; Si159 2.25 9.26 16.03; N166 2.01 7.67 16.86; H167 1.50 7.06 16.23; H168 1.38 7.83 17.65; Al169 3.40 6.48 17.78; C170 3.23 7.10 19.64; H171 3.92 6.59 20.31; H172 2.23 6.96 20.07; H173 3.46 8.18 19.73; C174 5.18 6.79 16.96; H175 5.77 7.52 17.54; H176 5.16 7.13 15.92; H177 5.77 5.86 16.97; C178 2.55 4.70 17.43; H179 3.17 3.87 17.79; H180 1.60 4.62 17.96; H181 2.33 4.47 16.37", "the saddle": "N141 4.36 4.92 14.41; Si159 2.36 9.21 16.03; N166 2.20 7.67 16.84; H167 1.30 7.24 16.62; H168 2.41 7.60 18.17; Al169 3.44 6.35 17.45; C170 2.99 7.16 19.41; H171 3.67 6.37 19.75; H172 2.06 7.00 19.95; H173 3.44 8.10 19.74; C174 5.35 6.66 17.11; H175 5.79 7.42 17.78; H176 5.53 6.99 16.08; H177 5.93 5.74 17.25; C178 2.64 4.56 17.42; H179 3.30 3.78 17.82; H180 1.72 4.53 18.03; H181 2.35 4.22 16.41", "the path's end": "N141 4.58 4.75 14.47; Si159 2.58 8.56 15.92; N166 2.68 6.85 16.03; H167 1.75 6.45 15.90; H168 2.88 7.08 18.78; Al169 3.91 5.51 16.23; C170 3.33 7.50 19.67; H171 3.91 6.73 20.18; H172 2.56 7.87 20.34; H173 4.00 8.31 19.39; C174 5.68 6.11 16.91; H175 5.62 6.72 17.82; H176 6.22 6.70 16.16; H177 6.33 5.26 17.15; C178 3.08 3.90 17.03; H179 3.67 2.98 16.89; H180 2.92 4.00 18.11; H181 2.09 3.69 16.60"}, "run_times": ["search for the lowest product with the learned potential PET-MAD and D3(BJ), 5 runs (164 to 181 atoms): 487 to 877 s each on 16 vCPUs (AMD EPYC, Intel Xeon).", "first guesses at the step's saddles with the learned potential PET-MAD and D3(BJ), 5 runs (164 to 181 atoms): 473 to 1,138 s each on 16 vCPUs (AMD EPYC, Intel Xeon).", "relaxations with a learned potential, and not DFT, 6 runs (162 to 181 atoms): 24 to 62 s each on one shared H100.", "checks of the proposed structures with the learned potential PET-MAD and D3(BJ), 6 runs (164 to 181 atoms): 46 to 544 s each on 8 vCPUs (AMD EPYC, Intel Xeon).", "search for the step's paths with the learned potential PET-MAD and D3(BJ) (181 atoms): 5,896 s on 16 vCPUs (AMD EPYC).", "searches for saddles and their ends with a learned potential, and not DFT, 3 runs (181 atoms): 40 to 140 s each on one shared H100.", "single points of a molecule or a capped cluster in HSE06-D3(BJ), ωB97M-V, r²SCAN+rVV10, in a triple-zeta basis, in PySCF, 7 runs (5 to 29 atoms): 11 to 306 s each on 8 vCPUs (AMD EPYC, Intel Xeon).", "CCSD(T) of a molecule or a capped cluster in a triple-zeta basis, with MP2 in a quadruple-zeta one, in PySCF, 3 runs (5 to 16 atoms): 7 to 125 s each on 8 vCPUs (AMD EPYC, Intel Xeon).", "CCSD(T) of a molecule or a capped cluster in a triple-zeta basis, with MP2 in a quadruple-zeta one, in PySCF, 4 runs (24 to 29 atoms): 538 to 1,690 s each on 16 vCPUs (AMD EPYC, Intel Xeon)."]}